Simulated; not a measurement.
{"formula": "MoCo2B4", "space_group": "Immm", "property": "Seebeck coefficient against doping and temperature", "of": {"carriers": "holes"}, "method": {"name": "Boltzmann equation at a constant relaxation time, on r²SCAN's bands with spin–orbit coupling", "program": "The DFT code and BoltzTraP2 26.3.1", "known_error": "In our tests on six undoped semimetals at 300 K, it had the wrong sign in four, and missed the measured coefficients by 9 to 177 μV/K. In later tests with the DFT code on ScAs and WSi₂, whose bands overlap by over 1 eV, it had the right signs, and missed their small coefficients by up to 7 μV/K. Our only test on a doped crystal whose bands overlap by over 0.1 eV in r²SCAN was Cu₃SbSe₄, which is really a semiconductor, and there it missed measured coefficients by up to 340 μV/K."}, "notes": ["Each mass is that of one parabolic band with as many holes and the same conductivity or Seebeck coefficient. Those are of the holes alone, and count the undoped crystal's own among them.", "The values without an axis are for grains of all orientations side by side.", "While one sign of carrier conducts, the coefficient depends on how the relaxation time changes with energy, and not on its length. The second set of values has scattering in proportion to the density of states, which in doped crystals missed measurements by more, nearly always falling short, and sometimes had the wrong sign. Among undoped semimetals it had the measured sign in CoSi, NbP, NbAs, TaAs and ScAs, but on r²SCAN's bands not in Fe₂VAl.", "Doping only moves the Fermi level in the static crystal's bands, which is crude at 10²¹ per cm³. Phonon drag and polarons are left out, and whether the crystal can be so doped or so heated isn't calculated.", "The remaining notes are on the crystal's structure and ground state.", "r²SCAN puts the magnetic metals Cr, Fe and Co too low in energy beside many of their compounds, so one that has been made can seem unstable, most of all where that element is among its competing phases."], "caution": "Some of these results are doubtful; see the notes after them.", "structure": {"cell": {"a": 3.013, "b": 3.045, "c": 12.366}, "sites": [["Mo", "2a", 0, 0, 0], ["Co", "4j", 0.5, 0, 0.1855], ["B", "4i", 0, 0, 0.425], ["B", "4j", 0.5, 0, 0.3477]], "relaxed_in": "r²SCAN", "starting_structure": "a calculated one from the Materials Project"}, "values": {"seebeck_coefficient_microvolt_per_K": null}, "ground_state": {"method": "r²SCAN", "program": "dft", "energy_above_hull_meV_per_atom": 12, "magnetic_order": "none"}, "notes_on_the_results": {"notes": ["The interpolation misses further points by about 18 meV, which is more than our check allows. So the figures are only a guide, and aren't counted as this crystal's values.", "The undoped crystal's own electrons and holes change the coefficient by 10 μV/K or more up to 10²¹ per cm³ at 300 K, up to 10²¹ at 600 K and up to 10²¹ at 900 K, and the second set's often at heavier doping and lower temperature too. Those values, of which some even have their sign reversed, hang on the overlap, and on giving electrons and holes the same relaxation time. r²SCAN can close a real gap.", "The bands have an overlap of 1.23 eV, against an overlap of 1.24 eV without spin–orbit coupling. A narrow gap or an overlap can change much with the method, and these results with it.", "Within 0.3 eV of their top, the valence bands have maxima at a point near k = (0.4, 0.31, 0.01) (4 valleys). Here k is in the reciprocal axes of the conventional cell. Valleys with a barrier of under 15 meV between them count as one.", "BoltzTraP2 interpolated the bands from 646 k-points that symmetry leaves distinct, and misses further points in and around the overlap by about 18 meV.", "If the real crystal has a gap, even HSE06 may leave it too narrow or closed, since the structure was relaxed without one, which can move the bonds that set it.", "The undoped values hang on the overlap, and the coefficient above all on the assumption that electrons and holes have the same relaxation time. At 900 K the two sets disagree even in its sign, so the bands alone don't settle it.", "No doping that was calculated gives the coefficient the carriers' own sign, so they have no power factor."]}, "run_times": {"this_property": ["r²SCAN+SOC single point with band energies, 3 runs (7 atoms, 1,125 k-points): from 17 s (bands at 128 k-points) to 22 s (bands at 263 k-points) on 16 vCPUs (AMD EPYC), summing to 56 s.", "BoltzTraP2, band interpolation and Boltzmann transport (7 atoms, 9 bands, 646 irreducible k-points): 13 s on 4 vCPUs (AMD EPYC).", "BoltzTraP2, band interpolation and search for valleys (7 atoms, 9 bands, 646 irreducible k-points): 8 s on 4 vCPUs (AMD EPYC).", "Together these used 16 vCPU-minutes."]}}